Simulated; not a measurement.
{"formula": "YMoB4", "space_group": "Pbam", "property": "lattice thermal conductivity", "of": {"temperature_K": 600}, "method": {"name": "the phonons' Boltzmann equation with three-phonon, four-phonon and isotope scattering, and wave-like tunnelling between branches, on forces from r²SCAN", "program": "The DFT code, phono3py 4.13 and FourPhonon 1.3, with our own scripts for the force constants", "known_error": "In our test of r²SCAN near 300 K on 44 crystals that are bonded in three dimensions, it lay typically 13% above single crystals' measured values and 50% above polycrystals', and one in ten was off by a factor of 2."}, "notes": ["The conductivity is a mean over directions, for the perfect lattice as it is at 0 K, whether or not that survives to this temperature.", "The force constants were fitted to the forces in 58 randomly displaced supercells, with Born charges found by perturbation theory with r²SCAN.", "The strongest bonds set the cubic forces' share, which says little of a loosely held atom.", "The carriers' medians are weighted by the heat that each mode carries, and that of the free path needn't be the product of the other two. These medians follow whichever modes still carry the heat, so more scattering can raise them.", "Branches are counted from the lowest at each wavevector.", "The phonons' mesh has 273 wavevectors, and a listed mode's share of the heat is that of all its equivalent wavevectors together. The modes nearest Γ also stand for the longer waves that the mesh misses, so their shares, and those of the lowest frequencies, depend on the mesh.", "Tunnelling between branches is in the conductivity, and is left out of the shares of the heat and of the medians.", "The crystal is taken as perfectly ordered, and any mixing of its elements on one kind of site, as in a solid solution, would usually lower the conductivity, and greatly if their masses differ widely.", "Wavevectors q are in the reciprocal axes of the conventional cell.", "The remaining notes are on the crystal's structure and ground state.", "In an intermetallic compound, boride, carbide or silicide of a transition metal, the gap in r²SCAN can be too wide as well as too narrow."], "structure": {"cell": {"a": 6.024, "b": 11.638, "c": 3.623}, "sites": [["Y", "4g", 0.1272, 0.1496, 0], ["Mo", "4g", 0.1285, 0.417, 0], ["B", "4h", 0.0241, 0.6933, 0.5], ["B", "4h", 0.1138, 0.5473, 0.5], ["B", "4h", 0.1339, 0.9682, 0.5], ["B", "4h", 0.2141, 0.8142, 0.5]], "relaxed_in": "r²SCAN", "starting_structure": "a measured one from the Crystallography Open Database"}, "values": {"conductivity_W_per_m_K": 17, "conductivity_by_axis_W_per_m_K": {"a": 17, "b": 15, "c": 19}, "isotopically_pure_conductivity_W_per_m_K": 18, "conductivity_in_100_nm_grains_W_per_m_K": 9.3, "conductivity_by_axis_within_one_100_nm_grain_W_per_m_K": {"a": 10, "b": 8.5, "c": 9.2}, "frequency_below_which_heat_is_carried_in_100_nm_grains_cm-1": {"50%": 130, "90%": 378}, "percent_of_heat_by_the_lowest_three_branches_in_100_nm_grains": 59, "lattice_thermal_diffusivity_mm2_per_s": 4.9, "isochoric_heat_capacity_MJ_per_m3_K": 3.45, "heat_carriers": {"median_free_path_nm": 79, "median_speed_km_per_s": 5.0, "median_lifetime_ps": 16, "percent_of_heat_capacity_that_carries_half_the_heat": 0.65}, "frequency_below_which_heat_is_carried_cm-1": {"50%": 113, "90%": 177}, "percent_of_heat_by_frequency_cm-1": {"0 to 100": 38, "100 to 150": 42, "150 to 200": 12, "200 to 250": 2, "250 to 300": 0, "300 to 350": 0, "350 to 400": 0, "400 to 450": 1, "over 450": 4}, "percent_of_heat_by_branch": {"1": 22, "2": 19, "3": 30, "4": 6, "5": 9, "6": 2, "7 to 72": 12}, "modes_that_carry_the_most_heat": [{"branch": 3, "at": "q = (0, 0, 1/13)", "equivalent_wavevectors": 2, "frequency_cm-1": 59, "speed_km_per_s": 8.2, "lifetime_ps": 87, "percent_of_heat": 6.1}, {"branch": 3, "at": "q = (0, 1/3, 1/13)", "equivalent_wavevectors": 4, "frequency_cm-1": 102, "speed_km_per_s": 7.5, "lifetime_ps": 22, "percent_of_heat": 3.1}, {"branch": 3, "at": "q = (0, 0, 2/13)", "equivalent_wavevectors": 2, "frequency_cm-1": 115, "speed_km_per_s": 7.5, "lifetime_ps": 60, "percent_of_heat": 3.0}, {"branch": 3, "at": "q = (0, 1/3, 0)", "equivalent_wavevectors": 2, "frequency_cm-1": 83, "speed_km_per_s": 8.1, "lifetime_ps": 25, "percent_of_heat": 2.7}, {"branch": 5, "at": "q = (1/7, 1/3, 1/13)", "equivalent_wavevectors": 8, "frequency_cm-1": 120, "speed_km_per_s": 5.9, "lifetime_ps": 17, "percent_of_heat": 2.4}, {"branch": 3, "at": "q = (1/7, 0, 1/13)", "equivalent_wavevectors": 4, "frequency_cm-1": 91, "speed_km_per_s": 7.9, "lifetime_ps": 18, "percent_of_heat": 2.4}, {"branch": 3, "at": "q = (1/7, 0, 2/13)", "equivalent_wavevectors": 4, "frequency_cm-1": 131, "speed_km_per_s": 6.8, "lifetime_ps": 25, "percent_of_heat": 2.0}, {"branch": 3, "at": "q = (1/7, 0, 0)", "equivalent_wavevectors": 2, "frequency_cm-1": 70, "speed_km_per_s": 8.4, "lifetime_ps": 22, "percent_of_heat": 1.9}], "heat_capacity_weighted_anharmonic_linewidth_percent_of_frequency": 1.0, "cubic_forces_at_classical_thermal_displacements_percent_of_harmonic": 16, "four_phonon_percent_of_heat_carrying_phonons_scattering": 3, "tunnelling_percent_of_conductivity": 3}, "ground_state": {"method": "r²SCAN", "program": "dft", "energy_above_hull_meV_per_atom": 0, "magnetic_order": "none"}, "notes_on_the_results": {"notes": ["The conductivity would be 3% higher without four-phonon scattering, and 1% higher in the relaxation-time approximation.", "Our own correction for the longest sound waves, which phono3py's mesh samples poorly, gives 14% of the conductivity.", "The grains' walls are taken to scatter every phonon. The conductivity in grains includes 0.45 W/(m K) of tunnelling, which was calculated again with the walls' scattering added to the modes' widths. The values by axis within one grain include tunnelling.", "By the fitted force constants, the lowest optical mode at Γ is 129 cm⁻¹, moving the atoms mostly along a, with 49% of its kinetic energy on Y and 43% on Mo; and the lowest mode of the waves that double the cell, at q = (0, 1/2, 0), is 81 cm⁻¹, moving the atoms mostly along c, with 42% of its kinetic energy on Mo, 42% on Y and 16% on B. A mode can be low because its atoms are heavy, so these shares needn't show which atom is held most loosely.", "A separate calculation of its harmonic spectrum, by frozen waves, found no imaginary mode at its own wavevectors."]}, "run_times": {"this_property": ["Drawing of randomly displaced supercells: 2 s on 4 vCPUs (Intel Xeon).", "r²SCAN single point, 62 runs: from 18 s (72 atoms, 24 k-points) to 1.9 min (120 atoms, 36 k-points) on 16 vCPUs (AMD EPYC), summing to 48 min.", "r²SCAN DFPT permittivity and Born charges with their ground state (24 atoms, 162 k-points, 750-point k-mesh for the density and further k-points of its own for the field's response): 2.0 min on 16 vCPUs (AMD EPYC).", "phono3py and FourPhonon, phonon Boltzmann transport with three-phonon scattering and randomly sampled four-phonon processes, after a fit of force constants to given forces (24 atoms, 273 three-phonon q-points): 5.3 min on 16 vCPUs (AMD EPYC).", "Together these used 15 vCPU-hours."]}}